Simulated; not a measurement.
{"formula": "KHoW2O8", "space_group": "C2/c", "property": "surface energy and band edges", "of": {"face": "(2 2 -1)", "termination": "O, with KWO at 0.18 Å beneath it as cut"}, "method": {"name": "r²SCAN on a slab, with HSE06 for the band edges that are marked so", "program": "our DFT code", "known_error": "In our tests on ten faces, ionisation energies were on average 0.4 eV off in HSE06 and 0.8 in r²SCAN, and up to 1.1 and 1.7 too low (MgO), and seven faces' affinities 0.3 and 0.4 eV off on average, and up to 0.9 and 1.2; the surface energy is untested."}, "notes": ["The band edges are the crystal's own, and leave out the face's states in the gap.", "The band edges leave out the 4f levels of Ho, which may really lie in the gap and set the ionisation energy or the affinity.", "The slab is bare and stoichiometric. A learned potential (PET-OMat) chose its cut and starting positions, from which r²SCAN relaxed it, with its middle held. A reconstruction may have been missed.", "The values leave out spin–orbit coupling.", "The remaining notes are on the crystal's structure and ground state.", "Ho is calculated as trivalent, with its 4f electrons held in the core, so their moment and levels are left out. Its PAW file is pslibrary's, regenerated with an added f projector that was set by agreement with VASP.", "The gap in r²SCAN is usually too narrow, but the 4f levels that are left out, above all Pr's and Tb's, can really lie inside a wide gap, and make the real one narrower still.", "The ground state's values with spin–orbit coupling are our DFT code's without it, plus the changes that VASP finds in r²SCAN, since our DFT code can't add it with our PAW files that hold 4f electrons in the core."], "caution": "Some of these results are doubtful; see the notes after them.", "structure": {"cell": {"a": 10.626, "b": 10.318, "c": 7.532, "beta": 130.8}, "sites": [["K", "4e", 0, 0.2006, 0.25], ["Ho", "4e", 0, 0.7721, 0.25], ["W", "8f", 0.1971, 0.5005, 0.7362], ["O", "8f", 0.0235, 0.3914, 0.9701], ["O", "8f", 0.1252, 0.0816, 0.6883], ["O", "8f", 0.1916, 0.4238, 0.444], ["O", "8f", 0.2248, 0.1579, 0.1243]], "relaxed_in": "r²SCAN", "starting_structure": "a calculated one from the Materials Project", "slab": {"atoms": 120, "thickness_A": 18.5, "surface_cell": {"a": 7.41, "b": 11.43, "gamma": 87.2}}}, "values": {"surface_energy_J_per_m2": 0.74, "ionisation_energy_eV": 7.19, "electron_affinity_eV": 3.1, "ionisation_energy_hse06_eV": 7.93, "electron_affinity_hse06_eV": 2.78, "gap_at_face_eV": 3.87, "filled_surface_states_above_valence_top_eV": 0.22, "tensile_surface_stress_averaged_over_directions_N_per_m": 0.6, "outer_atoms_move_out_from_slab_middle_A": {"O": -0.16}}, "ground_state": {"method": "r²SCAN", "program": "our DFT code", "energy_above_hull_meV_per_atom": 0, "magnetic_order_without_4f_moments": "none"}, "notes_on_the_results": {"notes": ["Relaxing forms new W–O bonds of 1.74 Å in place of severed ones.", "It moves O atoms by up to 1.9 Å, so the values are of a face that has rearranged, and may no longer end as it was cut.", "The cut breaks 11.8 K–O (2.80 to 3.36 Å), 7.1 W–O (1.78 to 1.96 Å) and 4.7 Ho–O (2.26 to 2.69 Å) bonds per nm², for the two new faces together.", "Another cut of this face, which the learned potential puts about as low or lower, wasn't calculated to the end or failed a check."]}, "run_times": {"this_property": ["The learned potential PET-OMat, first guess at the structure, which DFT may not use (24 atoms): 18 s on 4 vCPUs (AMD EPYC).", "The learned potential PET-OMat, screening and relaxations of candidate slabs, 3 runs (at most 128 atoms): from 2.9 min (1 face) to 14 min (12 faces) on 16 vCPUs, summing to 21 min.", "Our DFT code, r²SCAN relaxation in a fixed cell, 7 runs (cell with vacuum): from 34 s (48 atoms, 9 k-points, 8 steps) to 1.8 min (120 atoms, 6 k-points, 7 steps) on 16 vCPUs, summing to 8.1 min.", "Our DFT code, r²SCAN single point, 10 runs (cell with vacuum): from 10 s (48 atoms, 4 k-points) to 57 s (120 atoms, 6 k-points) on 16 vCPUs, summing to 4.2 min.", "Our DFT code, r²SCAN single point, 3 runs (24 atoms): from 10 s (45 k-points) to 23 s (42 k-points) on 4 vCPUs (AMD EPYC), summing to 45 s.", "Our DFT code, r²SCAN single point with band energies, 3 runs (cell with vacuum): from 49 s (72 atoms, 9 k-points, bands at 20 k-points) to 95 s (120 atoms, 6 k-points, bands at 17 k-points) on 16 vCPUs (AMD EPYC), summing to 3.2 min.", "Our DFT code, r²SCAN single point with band energies, 2 runs (24 atoms, bands at 1 k-point): 8 s (16 k-points) and 9 s (3×3×3 k-mesh) on 4 vCPUs (AMD EPYC).", "Our DFT code, HSE06 single point with band energies (24 atoms, 16 k-points, bands at 1 k-point): 60 s on 16 vCPUs (Intel Xeon).", "Our DFT code, HSE06 single point, 2 runs (48 atoms, 4 k-points, cell with vacuum): 11 to 14 min each on 16 vCPUs (AMD EPYC).", "Our DFT code, HSE06 single point (72 atoms, 4 k-points, cell with vacuum): 23 min on 32 vCPUs (AMD EPYC).", "Together these used 29 vCPU-hours.", "These runs were for 4 cuts of its faces together."]}}